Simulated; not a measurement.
{"series": "A film of wurtzite AlN (0001), 6 cation planes thick, at the polar bulk's lattice, between two like electrodes", "what_changes": "both electrodes", "about": "These values are gathered from the members' own records, and the series may have further members that aren't given here. A pair of members is compared in the methods that have both. The methods disagree on it if two put it in opposite orders, each by more than any stated margin, and it's otherwise too close to tell if one is within that margin. Signs are counted likewise. A percentage is null where the mean size is within the margin. Agreement between methods doesn't show that they're right.", "quantities": [{"quantity": "the electron barrier at the top electrode, with the polarisation pointing towards it, with HSE06's band edges, in eV", "methods_and_checks": ["Each is a shorted, periodic stack at 0 K, relaxed in r²SCAN+rVV10 in VASP from one domain, with interfaces that the learned potential PET-MAD proposed. The other methods are single points on that structure. The electrodes are strained onto the film, by amounts and in cells that can differ between members. An alloy is one ordered arrangement. A stack with an electrode of pure Fe, Co or Ni has collinear spin, and any other has no spin, even if it's magnetic. A barrier is the distance from the Fermi level to the film's band edge, extrapolated to its outermost cations along the straight line of the electrostatic potential at its middle's atoms, whose slope is the field. In a polar (001) fluorite that line is fitted with a tail from each face, which falls to 31% a plane, so its field is the one that the middle would have without the faces' distortions. The values with HSE06's edges are r²SCAN+rVV10's, moved by HSE06's shift of the edge in the film's bulk, so for one bulk their changes are r²SCAN+rVV10's own. These ideal interfaces miss our marks against measured ones, which are rough, oxidised and full of defects. Our 52 barriers with HSE06's edges are a mean of 0.6 eV (28%) off, counting three that we couldn't calculate as wholly wrong, and their changes between electrodes 0.47 eV (94%), with 71% of signs right. In GaN the Fermi level always came out too near the valence band, by up to 1.2 eV. In our own tests, HSE06 in the whole stack differed from its edges alone by a mean of 0.15 eV, and by up to 0.7 (25%). An electrode twice as thick moved two stacks' barriers by up to 0.07 eV (3%), and Quantum ESPRESSO matched VASP's PBEsol barriers to a mean of 0.01 eV (under 1%). Faces of nearly the same energy can have very different barriers, and the search can miss a lower one. Between HfO₂, Hf₀.₅Zr₀.₅O₂ and ZrO₂ on one electrode, beyond the usual shift between those films, 30% of the barriers differed by over 0.25 eV (14% of their mean), and the worst by 2.5 eV, which can reverse the change on switching. So such a difference may come from the face that was found, and not from the film or electrode."], "members": [{"member": "Al(111)", "note": "Its cell has 58 Å², with an electrode strained by up to 3%. It has doubts on a distorted electrode.", "HSE06's edges on r²SCAN+rVV10's line-up": 2.45}, {"member": "Mo(110)", "note": "Its cell has 42 Å², with an electrode strained by up to 1%. It has doubts on the k-mesh.", "HSE06's edges on r²SCAN+rVV10's line-up": 3.02}, {"member": "Pt(111)", "note": "Its cell has 25 Å², with an electrode strained by up to 3%. It has doubts on a distorted electrode.", "HSE06's edges on r²SCAN+rVV10's line-up": 3.61}, {"member": "Ru(0001)", "note": "Its cell has 25 Å², with an electrode strained by up to 1%. It has doubts on the k-mesh.", "HSE06's edges on r²SCAN+rVV10's line-up": 3.29}, {"member": "Ti-ended TiN(111)", "note": "Its cell has 8 Å², with an electrode strained by up to 4%. The film is reconstructed at the face that the polarisation points towards, which can move a barrier by several tenths of an eV. It has doubts on spin.", "HSE06's edges on r²SCAN+rVV10's line-up": 2.54}, {"member": "W(110)", "note": "Its cell has 42 Å², with an electrode strained by up to 2%. It has doubts on the k-mesh.", "HSE06's edges on r²SCAN+rVV10's line-up": 3.06}]}, {"quantity": "the electron barrier at the top electrode, with the polarisation pointing towards it, in eV", "methods_and_checks": ["Each is a shorted, periodic stack at 0 K, relaxed in r²SCAN+rVV10 in VASP from one domain, with interfaces that the learned potential PET-MAD proposed. The other methods are single points on that structure. The electrodes are strained onto the film, by amounts and in cells that can differ between members. An alloy is one ordered arrangement. A stack with an electrode of pure Fe, Co or Ni has collinear spin, and any other has no spin, even if it's magnetic. A barrier is the distance from the Fermi level to the film's band edge, extrapolated to its outermost cations along the straight line of the electrostatic potential at its middle's atoms, whose slope is the field. In a polar (001) fluorite that line is fitted with a tail from each face, which falls to 31% a plane, so its field is the one that the middle would have without the faces' distortions. These ideal interfaces miss our marks against measured ones, which are rough, oxidised and full of defects. Our 52 barriers with HSE06's edges are a mean of 0.6 eV (28%) off, counting three that we couldn't calculate as wholly wrong, and their changes between electrodes 0.47 eV (94%), with 71% of signs right. In GaN the Fermi level always came out too near the valence band, by up to 1.2 eV. In our own tests, HSE06 in the whole stack differed from its edges alone by a mean of 0.15 eV, and by up to 0.7 (25%). An electrode twice as thick moved two stacks' barriers by up to 0.07 eV (3%), and Quantum ESPRESSO matched VASP's PBEsol barriers to a mean of 0.01 eV (under 1%). Faces of nearly the same energy can have very different barriers, and the search can miss a lower one. Between HfO₂, Hf₀.₅Zr₀.₅O₂ and ZrO₂ on one electrode, beyond the usual shift between those films, 30% of the barriers differed by over 0.25 eV (14% of their mean), and the worst by 2.5 eV, which can reverse the change on switching. So such a difference may come from the face that was found, and not from the film or electrode."], "members": [{"member": "Al(111)", "note": "Its cell has 58 Å², with an electrode strained by up to 3%. It has doubts on a distorted electrode.", "r²SCAN+rVV10": 2.36, "PBEsol": 1.91, "LDA": 1.98, "RPBE": 2.01, "TASK": 3.15}, {"member": "Mo(110)", "note": "Its cell has 42 Å², with an electrode strained by up to 1%. It has doubts on the k-mesh.", "r²SCAN+rVV10": 2.92, "PBEsol": 2.45, "LDA": 2.54, "RPBE": 2.54, "TASK": 3.7}, {"member": "Pt(111)", "note": "Its cell has 25 Å², with an electrode strained by up to 3%. It has doubts on a distorted electrode.", "r²SCAN+rVV10": 3.52, "PBEsol": 2.99, "LDA": 3.08, "RPBE": 3.06, "TASK": 4.43}, {"member": "Ru(0001)", "note": "Its cell has 25 Å², with an electrode strained by up to 1%. It has doubts on the k-mesh.", "r²SCAN+rVV10": 3.2, "PBEsol": 2.72, "LDA": 2.8, "RPBE": 2.8, "TASK": 4.02}, {"member": "Ti-ended TiN(111)", "note": "Its cell has 8 Å², with an electrode strained by up to 4%. The film is reconstructed at the face that the polarisation points towards, which can move a barrier by several tenths of an eV. It has doubts on spin.", "r²SCAN+rVV10": 2.45, "PBEsol": 2.05, "LDA": 2.15, "RPBE": 2.13, "TASK": 3.2}, {"member": "W(110)", "note": "Its cell has 42 Å², with an electrode strained by up to 2%. It has doubts on the k-mesh.", "r²SCAN+rVV10": 2.97, "PBEsol": 2.49, "LDA": 2.57, "RPBE": 2.58, "TASK": 3.75}], "agreement": {"margin": 0.05, "all methods": {"on_each_member's_sign": {"agree": 6, "disagree": 0}, "on_each_pair's_order": {"agree": 13, "disagree": 0, "too_close_to_tell": 2}}, "PBEsol against r²SCAN+rVV10": {"on_each_member's_sign": {"agree": 6, "disagree": 0}, "on_each_pair's_order": {"agree": 14, "disagree": 0, "too_close_to_tell": 1}, "mean_difference": -0.468, "mean_absolute_difference_as_percent_of_the_mean_size": 16.1, "mean_absolute_difference_in_changes_between_members_as_percent_of_their_mean_size": 9.3}, "LDA against r²SCAN+rVV10": {"on_each_member's_sign": {"agree": 6, "disagree": 0}, "on_each_pair's_order": {"agree": 14, "disagree": 0, "too_close_to_tell": 1}, "mean_difference": -0.383, "mean_absolute_difference_as_percent_of_the_mean_size": 13.2, "mean_absolute_difference_in_changes_between_members_as_percent_of_their_mean_size": 9.6}, "RPBE against r²SCAN+rVV10": {"on_each_member's_sign": {"agree": 6, "disagree": 0}, "on_each_pair's_order": {"agree": 14, "disagree": 0, "too_close_to_tell": 1}, "mean_difference": -0.383, "mean_absolute_difference_as_percent_of_the_mean_size": 13.2, "mean_absolute_difference_in_changes_between_members_as_percent_of_their_mean_size": 10.6}, "TASK against r²SCAN+rVV10": {"on_each_member's_sign": {"agree": 6, "disagree": 0}, "on_each_pair's_order": {"agree": 13, "disagree": 0, "too_close_to_tell": 2}, "mean_difference": 0.805, "mean_absolute_difference_as_percent_of_the_mean_size": 27.7, "mean_absolute_difference_in_changes_between_members_as_percent_of_their_mean_size": 11.5}}}, {"quantity": "the electron barrier at the top electrode, with the polarisation pointing away from it, with HSE06's band edges, in eV", "methods_and_checks": ["Each is a shorted, periodic stack at 0 K, relaxed in r²SCAN+rVV10 in VASP from one domain, with interfaces that the learned potential PET-MAD proposed. The other methods are single points on that structure. The electrodes are strained onto the film, by amounts and in cells that can differ between members. An alloy is one ordered arrangement. A stack with an electrode of pure Fe, Co or Ni has collinear spin, and any other has no spin, even if it's magnetic. A barrier is the distance from the Fermi level to the film's band edge, extrapolated to its outermost cations along the straight line of the electrostatic potential at its middle's atoms, whose slope is the field. In a polar (001) fluorite that line is fitted with a tail from each face, which falls to 31% a plane, so its field is the one that the middle would have without the faces' distortions. The values with HSE06's edges are r²SCAN+rVV10's, moved by HSE06's shift of the edge in the film's bulk, so for one bulk their changes are r²SCAN+rVV10's own. These ideal interfaces miss our marks against measured ones, which are rough, oxidised and full of defects. Our 52 barriers with HSE06's edges are a mean of 0.6 eV (28%) off, counting three that we couldn't calculate as wholly wrong, and their changes between electrodes 0.47 eV (94%), with 71% of signs right. In GaN the Fermi level always came out too near the valence band, by up to 1.2 eV. In our own tests, HSE06 in the whole stack differed from its edges alone by a mean of 0.15 eV, and by up to 0.7 (25%). An electrode twice as thick moved two stacks' barriers by up to 0.07 eV (3%), and Quantum ESPRESSO matched VASP's PBEsol barriers to a mean of 0.01 eV (under 1%). Faces of nearly the same energy can have very different barriers, and the search can miss a lower one. Between HfO₂, Hf₀.₅Zr₀.₅O₂ and ZrO₂ on one electrode, beyond the usual shift between those films, 30% of the barriers differed by over 0.25 eV (14% of their mean), and the worst by 2.5 eV, which can reverse the change on switching. So such a difference may come from the face that was found, and not from the film or electrode."], "members": [{"member": "Al(111)", "note": "Its cell has 58 Å², with an electrode strained by up to 3%. It has doubts on a distorted electrode.", "HSE06's edges on r²SCAN+rVV10's line-up": 2.35}, {"member": "Mo(110)", "note": "Its cell has 42 Å², with an electrode strained by up to 1%. It has doubts on the k-mesh.", "HSE06's edges on r²SCAN+rVV10's line-up": 2.37}, {"member": "Pt(111)", "note": "Its cell has 25 Å², with an electrode strained by up to 3%. It has doubts on a distorted electrode.", "HSE06's edges on r²SCAN+rVV10's line-up": 3.59}, {"member": "Ru(0001)", "note": "Its cell has 25 Å², with an electrode strained by up to 1%. It has doubts on the k-mesh.", "HSE06's edges on r²SCAN+rVV10's line-up": 3.14}, {"member": "Ti-ended TiN(111)", "note": "Its cell has 8 Å², with an electrode strained by up to 4%. The film is reconstructed at the face that the polarisation points towards, which can move a barrier by several tenths of an eV. It has doubts on spin.", "HSE06's edges on r²SCAN+rVV10's line-up": 2.23}, {"member": "W(110)", "note": "Its cell has 42 Å², with an electrode strained by up to 2%. It has doubts on the k-mesh.", "HSE06's edges on r²SCAN+rVV10's line-up": 2.18}]}, {"quantity": "the electron barrier at the top electrode, with the polarisation pointing away from it, in eV", "methods_and_checks": ["Each is a shorted, periodic stack at 0 K, relaxed in r²SCAN+rVV10 in VASP from one domain, with interfaces that the learned potential PET-MAD proposed. The other methods are single points on that structure. The electrodes are strained onto the film, by amounts and in cells that can differ between members. An alloy is one ordered arrangement. A stack with an electrode of pure Fe, Co or Ni has collinear spin, and any other has no spin, even if it's magnetic. A barrier is the distance from the Fermi level to the film's band edge, extrapolated to its outermost cations along the straight line of the electrostatic potential at its middle's atoms, whose slope is the field. In a polar (001) fluorite that line is fitted with a tail from each face, which falls to 31% a plane, so its field is the one that the middle would have without the faces' distortions. These ideal interfaces miss our marks against measured ones, which are rough, oxidised and full of defects. Our 52 barriers with HSE06's edges are a mean of 0.6 eV (28%) off, counting three that we couldn't calculate as wholly wrong, and their changes between electrodes 0.47 eV (94%), with 71% of signs right. In GaN the Fermi level always came out too near the valence band, by up to 1.2 eV. In our own tests, HSE06 in the whole stack differed from its edges alone by a mean of 0.15 eV, and by up to 0.7 (25%). An electrode twice as thick moved two stacks' barriers by up to 0.07 eV (3%), and Quantum ESPRESSO matched VASP's PBEsol barriers to a mean of 0.01 eV (under 1%). Faces of nearly the same energy can have very different barriers, and the search can miss a lower one. Between HfO₂, Hf₀.₅Zr₀.₅O₂ and ZrO₂ on one electrode, beyond the usual shift between those films, 30% of the barriers differed by over 0.25 eV (14% of their mean), and the worst by 2.5 eV, which can reverse the change on switching. So such a difference may come from the face that was found, and not from the film or electrode."], "members": [{"member": "Al(111)", "note": "Its cell has 58 Å², with an electrode strained by up to 3%. It has doubts on a distorted electrode.", "r²SCAN+rVV10": 2.26, "PBEsol": 1.83, "LDA": 1.91, "RPBE": 1.92, "TASK": 3.0}, {"member": "Mo(110)", "note": "Its cell has 42 Å², with an electrode strained by up to 1%. It has doubts on the k-mesh.", "r²SCAN+rVV10": 2.28, "PBEsol": 1.85, "LDA": 1.95, "RPBE": 1.92, "TASK": 3.03}, {"member": "Pt(111)", "note": "Its cell has 25 Å², with an electrode strained by up to 3%. It has doubts on a distorted electrode.", "r²SCAN+rVV10": 3.49, "PBEsol": 2.98, "LDA": 3.1, "RPBE": 3.05, "TASK": 4.4}, {"member": "Ru(0001)", "note": "Its cell has 25 Å², with an electrode strained by up to 1%. It has doubts on the k-mesh.", "r²SCAN+rVV10": 3.05, "PBEsol": 2.53, "LDA": 2.64, "RPBE": 2.62, "TASK": 3.9}, {"member": "Ti-ended TiN(111)", "note": "Its cell has 8 Å², with an electrode strained by up to 4%. The film is reconstructed at the face that the polarisation points towards, which can move a barrier by several tenths of an eV. It has doubts on spin.", "r²SCAN+rVV10": 2.13, "PBEsol": 1.83, "LDA": 1.95, "RPBE": 1.87, "TASK": 2.75}, {"member": "W(110)", "note": "Its cell has 42 Å², with an electrode strained by up to 2%. It has doubts on the k-mesh.", "r²SCAN+rVV10": 2.08, "PBEsol": 1.65, "LDA": 1.75, "RPBE": 1.72, "TASK": 2.84}], "agreement": {"margin": 0.05, "all methods": {"on_each_member's_sign": {"agree": 6, "disagree": 0}, "on_each_pair's_order": {"agree": 11, "disagree": 1, "too_close_to_tell": 3}}, "PBEsol against r²SCAN+rVV10": {"on_each_member's_sign": {"agree": 6, "disagree": 0}, "on_each_pair's_order": {"agree": 11, "disagree": 0, "too_close_to_tell": 4}, "mean_difference": -0.437, "mean_absolute_difference_as_percent_of_the_mean_size": 17.1, "mean_absolute_difference_in_changes_between_members_as_percent_of_their_mean_size": 13.6}, "LDA against r²SCAN+rVV10": {"on_each_member's_sign": {"agree": 6, "disagree": 0}, "on_each_pair's_order": {"agree": 11, "disagree": 0, "too_close_to_tell": 4}, "mean_difference": -0.332, "mean_absolute_difference_as_percent_of_the_mean_size": 13.0, "mean_absolute_difference_in_changes_between_members_as_percent_of_their_mean_size": 13.7}, "RPBE against r²SCAN+rVV10": {"on_each_member's_sign": {"agree": 6, "disagree": 0}, "on_each_pair's_order": {"agree": 11, "disagree": 0, "too_close_to_tell": 4}, "mean_difference": -0.365, "mean_absolute_difference_as_percent_of_the_mean_size": 14.3, "mean_absolute_difference_in_changes_between_members_as_percent_of_their_mean_size": 11.9}, "TASK against r²SCAN+rVV10": {"on_each_member's_sign": {"agree": 6, "disagree": 0}, "on_each_pair's_order": {"agree": 13, "disagree": 0, "too_close_to_tell": 2}, "mean_difference": 0.772, "mean_absolute_difference_as_percent_of_the_mean_size": 30.3, "mean_absolute_difference_in_changes_between_members_as_percent_of_their_mean_size": 18.2}}}, {"quantity": "the upward polarisation in the film's middle, as a share of the bulk's at the same strain, after relaxing from the upward state", "methods_and_checks": ["Each is a shorted, periodic stack at 0 K, relaxed in r²SCAN+rVV10 in VASP from one domain, with interfaces that the learned potential PET-MAD proposed. The other methods are single points on that structure. The electrodes are strained onto the film, by amounts and in cells that can differ between members. An alloy is one ordered arrangement. A stack with an electrode of pure Fe, Co or Ni has collinear spin, and any other has no spin, even if it's magnetic. The barriers' changes on switching also miss our mark. Eight are a mean of 0.7 eV (130%) from measured ones, which is worse than guessing no change. SrRuO₃'s screening length on BaTiO₃ is 2.1 and 3.4 times two measured ones. An electrode twice as thick moved two stacks' changes by 0.05 eV (14 and 10%). Faces of nearly the same energy can have very different barriers, and the search can miss a lower one. Between HfO₂, Hf₀.₅Zr₀.₅O₂ and ZrO₂ on one electrode, beyond the usual shift between those films, 30% of the barriers differed by over 0.25 eV (14% of their mean), and the worst by 2.5 eV, which can reverse the change on switching. So such a difference may come from the face that was found, and not from the film or electrode."], "members": [{"member": "Al(111)", "note": "Its cell has 58 Å², with an electrode strained by up to 3%. It has doubts on a distorted electrode.", "r²SCAN+rVV10": 1.0}, {"member": "Mo(110)", "note": "Its cell has 42 Å², with an electrode strained by up to 1%. It has doubts on the k-mesh.", "r²SCAN+rVV10": 1.02}, {"member": "Pt(111)", "note": "Its cell has 25 Å², with an electrode strained by up to 3%. It has doubts on a distorted electrode.", "r²SCAN+rVV10": 1.0}, {"member": "Ru(0001)", "note": "Its cell has 25 Å², with an electrode strained by up to 1%. It has doubts on the k-mesh.", "r²SCAN+rVV10": 1.0}, {"member": "Ti-ended TiN(111)", "note": "Its cell has 8 Å², with an electrode strained by up to 4%. The film is reconstructed at the face that the polarisation points towards, which can move a barrier by several tenths of an eV. It has doubts on spin.", "r²SCAN+rVV10": 1.01}, {"member": "W(110)", "note": "Its cell has 42 Å², with an electrode strained by up to 2%. It has doubts on the k-mesh.", "r²SCAN+rVV10": 1.02}]}, {"quantity": "the top electrode's electron barrier with the polarisation pointing away from it, less that with it pointing towards it, in eV", "methods_and_checks": ["Each is a shorted, periodic stack at 0 K, relaxed in r²SCAN+rVV10 in VASP from one domain, with interfaces that the learned potential PET-MAD proposed. The other methods are single points on that structure. The electrodes are strained onto the film, by amounts and in cells that can differ between members. An alloy is one ordered arrangement. A stack with an electrode of pure Fe, Co or Ni has collinear spin, and any other has no spin, even if it's magnetic. A barrier is the distance from the Fermi level to the film's band edge, extrapolated to its outermost cations along the straight line of the electrostatic potential at its middle's atoms, whose slope is the field. In a polar (001) fluorite that line is fitted with a tail from each face, which falls to 31% a plane, so its field is the one that the middle would have without the faces' distortions. A cubic electrode on a perovskite starts from one registry in both polarities, and otherwise each polarity has its own lowest interfaces. A change in their bonding can outweigh the imperfect screening, and reverse the sign. The barriers' changes on switching also miss our mark. Eight are a mean of 0.7 eV (130%) from measured ones, which is worse than guessing no change. SrRuO₃'s screening length on BaTiO₃ is 2.1 and 3.4 times two measured ones. An electrode twice as thick moved two stacks' changes by 0.05 eV (14 and 10%). Faces of nearly the same energy can have very different barriers, and the search can miss a lower one. Between HfO₂, Hf₀.₅Zr₀.₅O₂ and ZrO₂ on one electrode, beyond the usual shift between those films, 30% of the barriers differed by over 0.25 eV (14% of their mean), and the worst by 2.5 eV, which can reverse the change on switching. So such a difference may come from the face that was found, and not from the film or electrode."], "members": [{"member": "Al(111)", "note": "Its cell has 58 Å², with an electrode strained by up to 3%. It has doubts on a distorted electrode.", "r²SCAN+rVV10": -0.1, "PBEsol": -0.08, "LDA": -0.07, "RPBE": -0.09, "TASK": -0.15}, {"member": "Mo(110)", "note": "Its cell has 42 Å², with an electrode strained by up to 1%. It has doubts on the k-mesh.", "r²SCAN+rVV10": -0.65, "PBEsol": -0.61, "LDA": -0.59, "RPBE": -0.62, "TASK": -0.68}, {"member": "Pt(111)", "note": "Its cell has 25 Å², with an electrode strained by up to 3%. It has doubts on a distorted electrode.", "r²SCAN+rVV10": -0.02, "PBEsol": -0.01, "LDA": 0.02, "RPBE": -0.01, "TASK": -0.04}, {"member": "Ru(0001)", "note": "Its cell has 25 Å², with an electrode strained by up to 1%. It has doubts on the k-mesh.", "r²SCAN+rVV10": -0.15, "PBEsol": -0.18, "LDA": -0.17, "RPBE": -0.18, "TASK": -0.13}, {"member": "Ti-ended TiN(111)", "note": "Its cell has 8 Å², with an electrode strained by up to 4%. The film is reconstructed at the face that the polarisation points towards, which can move a barrier by several tenths of an eV. It has doubts on spin.", "r²SCAN+rVV10": -0.31, "PBEsol": -0.22, "LDA": -0.21, "RPBE": -0.27, "TASK": -0.45}, {"member": "W(110)", "note": "Its cell has 42 Å², with an electrode strained by up to 2%. It has doubts on the k-mesh.", "r²SCAN+rVV10": -0.88, "PBEsol": -0.84, "LDA": -0.82, "RPBE": -0.86, "TASK": -0.92}], "agreement": {"margin": 0.05, "all methods": {"on_each_member's_sign": {"agree": 5, "disagree": 0, "too_close_to_tell": 1}, "on_each_pair's_order": {"agree": 13, "disagree": 0, "too_close_to_tell": 2}}, "PBEsol against r²SCAN+rVV10": {"on_each_member's_sign": {"agree": 5, "disagree": 0, "too_close_to_tell": 1}, "on_each_pair's_order": {"agree": 13, "disagree": 0, "too_close_to_tell": 2}, "mean_difference": 0.0283, "mean_absolute_difference_as_percent_of_the_mean_size": 10.9, "mean_absolute_difference_in_changes_between_members_as_percent_of_their_mean_size": 11.6}, "LDA against r²SCAN+rVV10": {"on_each_member's_sign": {"agree": 5, "disagree": 0, "too_close_to_tell": 1}, "on_each_pair's_order": {"agree": 13, "disagree": 0, "too_close_to_tell": 2}, "mean_difference": 0.045, "mean_absolute_difference_as_percent_of_the_mean_size": 14.7, "mean_absolute_difference_in_changes_between_members_as_percent_of_their_mean_size": 11.6}, "RPBE against r²SCAN+rVV10": {"on_each_member's_sign": {"agree": 5, "disagree": 0, "too_close_to_tell": 1}, "on_each_pair's_order": {"agree": 14, "disagree": 0, "too_close_to_tell": 1}, "mean_difference": 0.0133, "mean_absolute_difference_as_percent_of_the_mean_size": 6.6, "mean_absolute_difference_in_changes_between_members_as_percent_of_their_mean_size": 6.9}, "TASK against r²SCAN+rVV10": {"on_each_member's_sign": {"agree": 5, "disagree": 0, "too_close_to_tell": 1}, "on_each_pair's_order": {"agree": 14, "disagree": 0, "too_close_to_tell": 1}, "mean_difference": -0.0433, "mean_absolute_difference_as_percent_of_the_mean_size": 14.2, "mean_absolute_difference_in_changes_between_members_as_percent_of_their_mean_size": 14.7}}}, {"quantity": "the top electrode's effective screening length, in Å", "methods_and_checks": ["Each is a shorted, periodic stack at 0 K, relaxed in r²SCAN+rVV10 in VASP from one domain, with interfaces that the learned potential PET-MAD proposed. The other methods are single points on that structure. The electrodes are strained onto the film, by amounts and in cells that can differ between members. An alloy is one ordered arrangement. A stack with an electrode of pure Fe, Co or Ni has collinear spin, and any other has no spin, even if it's magnetic. A barrier is the distance from the Fermi level to the film's band edge, extrapolated to its outermost cations along the straight line of the electrostatic potential at its middle's atoms, whose slope is the field. In a polar (001) fluorite that line is fitted with a tail from each face, which falls to 31% a plane, so its field is the one that the middle would have without the faces' distortions. The effective screening length is ε₀ times the barrier's change on switching, over the displacement field's. A cubic electrode on a perovskite starts from one registry in both polarities, and otherwise each polarity has its own lowest interfaces. A change in their bonding can outweigh the imperfect screening, and reverse the sign. The barriers' changes on switching also miss our mark. Eight are a mean of 0.7 eV (130%) from measured ones, which is worse than guessing no change. SrRuO₃'s screening length on BaTiO₃ is 2.1 and 3.4 times two measured ones. An electrode twice as thick moved two stacks' changes by 0.05 eV (14 and 10%). Faces of nearly the same energy can have very different barriers, and the search can miss a lower one. Between HfO₂, Hf₀.₅Zr₀.₅O₂ and ZrO₂ on one electrode, beyond the usual shift between those films, 30% of the barriers differed by over 0.25 eV (14% of their mean), and the worst by 2.5 eV, which can reverse the change on switching. So such a difference may come from the face that was found, and not from the film or electrode."], "members": [{"member": "Al(111)", "note": "Its cell has 58 Å², with an electrode strained by up to 3%. It has doubts on a distorted electrode.", "r²SCAN+rVV10": -0.003}, {"member": "Mo(110)", "note": "Its cell has 42 Å², with an electrode strained by up to 1%. It has doubts on the k-mesh.", "r²SCAN+rVV10": -0.02}, {"member": "Pt(111)", "note": "Its cell has 25 Å², with an electrode strained by up to 3%. It has doubts on a distorted electrode.", "r²SCAN+rVV10": -0.001}, {"member": "Ru(0001)", "note": "Its cell has 25 Å², with an electrode strained by up to 1%. It has doubts on the k-mesh.", "r²SCAN+rVV10": -0.005}, {"member": "Ti-ended TiN(111)", "note": "Its cell has 8 Å², with an electrode strained by up to 4%. The film is reconstructed at the face that the polarisation points towards, which can move a barrier by several tenths of an eV. It has doubts on spin.", "r²SCAN+rVV10": -0.01}, {"member": "W(110)", "note": "Its cell has 42 Å², with an electrode strained by up to 2%. It has doubts on the k-mesh.", "r²SCAN+rVV10": -0.028}]}, {"quantity": "the field along the polarisation, in MV/cm", "methods_and_checks": ["Each is a shorted, periodic stack at 0 K, relaxed in r²SCAN+rVV10 in VASP from one domain, with interfaces that the learned potential PET-MAD proposed. The other methods are single points on that structure. The electrodes are strained onto the film, by amounts and in cells that can differ between members. An alloy is one ordered arrangement. A stack with an electrode of pure Fe, Co or Ni has collinear spin, and any other has no spin, even if it's magnetic. A barrier is the distance from the Fermi level to the film's band edge, extrapolated to its outermost cations along the straight line of the electrostatic potential at its middle's atoms, whose slope is the field. In a polar (001) fluorite that line is fitted with a tail from each face, which falls to 31% a plane, so its field is the one that the middle would have without the faces' distortions. A cubic electrode on a perovskite starts from one registry in both polarities, and otherwise each polarity has its own lowest interfaces. A change in their bonding can outweigh the imperfect screening, and reverse the sign. The barriers' changes on switching also miss our mark. Eight are a mean of 0.7 eV (130%) from measured ones, which is worse than guessing no change. SrRuO₃'s screening length on BaTiO₃ is 2.1 and 3.4 times two measured ones. An electrode twice as thick moved two stacks' changes by 0.05 eV (14 and 10%). Faces of nearly the same energy can have very different barriers, and the search can miss a lower one. Between HfO₂, Hf₀.₅Zr₀.₅O₂ and ZrO₂ on one electrode, beyond the usual shift between those films, 30% of the barriers differed by over 0.25 eV (14% of their mean), and the worst by 2.5 eV, which can reverse the change on switching. So such a difference may come from the face that was found, and not from the film or electrode."], "members": [{"member": "Al(111)", "note": "Its cell has 58 Å², with an electrode strained by up to 3%. It has doubts on a distorted electrode.", "r²SCAN+rVV10": 0.81, "PBEsol": 0.65, "LDA": 0.59, "RPBE": 0.71, "TASK": 1.2}, {"member": "Mo(110)", "note": "Its cell has 42 Å², with an electrode strained by up to 1%. It has doubts on the k-mesh.", "r²SCAN+rVV10": 5.17, "PBEsol": 4.88, "LDA": 4.76, "RPBE": 4.98, "TASK": 5.42}, {"member": "Pt(111)", "note": "Its cell has 25 Å², with an electrode strained by up to 3%. It has doubts on a distorted electrode.", "r²SCAN+rVV10": 0.19, "PBEsol": 0.09, "LDA": -0.16, "RPBE": 0.11, "TASK": 0.29}, {"member": "Ru(0001)", "note": "Its cell has 25 Å², with an electrode strained by up to 1%. It has doubts on the k-mesh.", "r²SCAN+rVV10": 1.2, "PBEsol": 1.48, "LDA": 1.33, "RPBE": 1.42, "TASK": 1.01}, {"member": "Ti-ended TiN(111)", "note": "Its cell has 8 Å², with an electrode strained by up to 4%. The film is reconstructed at the face that the polarisation points towards, which can move a barrier by several tenths of an eV. It has doubts on spin.", "r²SCAN+rVV10": 2.51, "PBEsol": 1.79, "LDA": 1.66, "RPBE": 2.14, "TASK": 3.6}, {"member": "W(110)", "note": "Its cell has 42 Å², with an electrode strained by up to 2%. It has doubts on the k-mesh.", "r²SCAN+rVV10": 7.08, "PBEsol": 6.71, "LDA": 6.58, "RPBE": 6.9, "TASK": 7.34}], "agreement": {"margin": 0.3, "all methods": {"on_each_member's_sign": {"agree": 5, "disagree": 0, "too_close_to_tell": 1}, "on_each_pair's_order": {"agree": 14, "disagree": 0, "too_close_to_tell": 1}}, "PBEsol against r²SCAN+rVV10": {"on_each_member's_sign": {"agree": 5, "disagree": 0, "too_close_to_tell": 1}, "on_each_pair's_order": {"agree": 15, "disagree": 0}, "mean_difference": -0.227, "mean_absolute_difference_as_percent_of_the_mean_size": 11.3, "mean_absolute_difference_in_changes_between_members_as_percent_of_their_mean_size": 12.2}, "LDA against r²SCAN+rVV10": {"on_each_member's_sign": {"agree": 5, "disagree": 0, "too_close_to_tell": 1}, "on_each_pair's_order": {"agree": 15, "disagree": 0}, "mean_difference": -0.367, "mean_absolute_difference_as_percent_of_the_mean_size": 14.5, "mean_absolute_difference_in_changes_between_members_as_percent_of_their_mean_size": 11.9}, "RPBE against r²SCAN+rVV10": {"on_each_member's_sign": {"agree": 5, "disagree": 0, "too_close_to_tell": 1}, "on_each_pair's_order": {"agree": 15, "disagree": 0}, "mean_difference": -0.117, "mean_absolute_difference_as_percent_of_the_mean_size": 6.7, "mean_absolute_difference_in_changes_between_members_as_percent_of_their_mean_size": 6.9}, "TASK against r²SCAN+rVV10": {"on_each_member's_sign": {"agree": 5, "disagree": 0, "too_close_to_tell": 1}, "on_each_pair's_order": {"agree": 14, "disagree": 0, "too_close_to_tell": 1}, "mean_difference": 0.317, "mean_absolute_difference_as_percent_of_the_mean_size": 13.4, "mean_absolute_difference_in_changes_between_members_as_percent_of_their_mean_size": 14.9}}}]}